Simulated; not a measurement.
{"material": "amorphous SiO₂/largely crystalline HfO₂ with an oxide layer of Sr", "family": "dipole layers between amorphous silica and largely crystalline hafnia", "design": {"dopant": "Sr", "codopant": null, "share": 50}, "added_cations_1e14_per_cm2": {"Sr": 7.26}, "method": "Learned potentials made this structure. NEP89 quenched the two films, and PET-MAD relaxed them, and then, with every mass set to 25 u, melted the middle of the stack at 5000 K, held it at 3200 K for 4.5 ps, cooled it to 1400 K in 9 ps and then to 100 K, and relaxed it. r²SCAN at 500 eV (PAW, Γ point, dipole correction) then relaxed it for up to 12 steps, towards 0.12 eV/Å. Atoms tagged 0 stayed where the potentials put them, and those tagged 2 moved as one body. The undoped stacks' and crystalline oxides' values were calculated beforehand in the DFT code, with the same PAW files. A threshold shift is the vacuum step of a blank, which is the same stack with a layer of HfO₂, less this stack's.", "check_against_measurements": "This method missed its check: for six elements, differences between mean shifts were 0.32 V off, where 0.25 was allowed and predicting no change gives 0.44. That supports a large change's direction, and not its size. The other quantities are unchecked. Measured with Sr alone, in other stacks: the most negative of five caps of unknown dose (Kirsch et al., Applied Physics Letters, 2008), whose shifts were 0.25 to 0.6 V in size (Sivasubramani et al., VLSI Symposium 2007).", "limits": "There is no silicon channel, gate metal or fixed charge, and the layer was put at the interface by hand. The potentials have no explicit long-range electrostatics. PET-MAD's energies favour large dipoles more than r²SCAN's do, so it probably exaggerates differences between layers. The slab's free faces can set its gap. The melt's height is fixed by an assumed volume for each oxide, which the added thickness mostly repeats.", "note": "This is one small glass. Its step scatters from glass to glass by 0.6 to 1.2 V, depending on the layer, so only the mean of many is a prediction. A state's shares are as the DFT code divides it among the atoms, and another division would give other shares.", "zero_of_the_shifts": "The blank only adds HfO₂ to HfO₂, which should shift nothing, yet its vacuum step lies 0.26 ± 0.05 V from that of the stack with no layer, for an unknown cause. So the zero of these shifts is unsure by about that much, and those from the blank were mostly more negative than the measured ones.", "threshold_shift_of_all_cells_V": {"mean": -1.185, "standard_error": 0.085, "cells": 127, "mean_from_the_stack_with_no_layer": -0.909}, "r2SCAN": {"vacuum_step_hafnia_less_silica_eV": 0.586, "slab_gap_eV": 3.29, "highest_filled_state_shares": {"O": 0.95, "Si": 0.0, "Hf": 0.05, "Sr": 0.0}, "lowest_empty_state_shares": {"O": 0.58, "Si": 0.08, "Hf": 0.16, "Sr": 0.18}, "threshold_shift_V": -2.226, "largest_force_left_eV_per_angstrom": 0.063, "dopants": {"Sr": {"effective_coordination_number": 4.91, "oxygen_bond_angstrom": 2.498, "share_of_its_oxygens_on_Si": 0.39, "share_of_its_oxygens_on_Hf": 0.76}}, "Si_O_Si_bridges": 42, "oxygens_on_one_Si": 12, "O_O_bonds": 0}, "HSE06_on_that_structure": {"vacuum_step_hafnia_less_silica_eV": 0.53, "slab_gap_eV": 4.316}, "structure_from_the_learned_potentials": {"cell_angstrom": [10.5, 10.5, 29.0], "elements": "O O Si O Si O Si O O O O Si O Si O O Si O O O O O O Si O O O O Si O O O Si Si Si O O Si O O Si O Si O O Si Si O O Si O Si Si O Si Si O O O O O O O O O O O Si O O Si Si O O Hf Hf O O O Hf Hf O O O O Hf Hf O Hf O Hf Hf O O O O O O O Hf Hf O O O O O O O O O Hf Hf O O O Hf Hf O O Hf O Hf O O O O Hf O Hf Hf O Hf Hf O O O O O Hf O Hf O O O O Sr Sr O O Sr Sr Sr O O O O Sr Sr O Sr", "tags": "0000110011101101010100000011000010000101101100111010111101000110010010101112212211121221222121112122111121111221121212222122211122211222121212211111111111111111", "positions_angstrom": [[2.664, 7.051, 7.46], [5.564, 3.476, 7.931], [6.219, 0.589, 6.961], [2.446, 10.055, 8.871], [4.994, 0.08, 17.279], [5.778, 0.748, 10.482], [6.163, 3.412, 6.431], [1.375, 8.033, 5.427], [9.378, 9.245, 12.4], [6.879, 6.881, 10.134], [0.087, 6.869, 12.197], [8.824, 4.387, 7.249], [5.456, 6.422, 12.202], [6.719, 1.835, 13.904], [7.292, 1.156, 8.073], [1.045, 5.293, 10.416], [5.41, 6.345, 5.937], [4.216, 7.11, 9.825], [6.736, 7.254, 5.628], [0.276, 10.155, 10.218], [0.376, 8.959, 7.679], [8.032, 5.595, 7.929], [9.531, 3.603, 8.489], [0.558, 3.048, 8.511], [3.46, 4.846, 8.51], [6.916, 9.828, 6.227], [5.702, 1.398, 17.877], [7.819, 2.429, 10.417], [0.179, 8.973, 6.08], [4.008, 6.889, 5.243], [3.392, 2.081, 8.532], [5.607, 4.732, 5.614], [0.818, 3.934, 11.275], [7.649, 8.38, 6.419], [3.836, 6.4, 8.387], [9.908, 4.815, 6.108], [5.872, 1.86, 5.964], [9.475, 10.302, 11.235], [5.21, 6.528, 7.536], [1.308, 7.837, 9.921], [8.719, 2.606, 11.764], [7.77, 8.082, 8.029], [5.469, 7.296, 10.886], [9.411, 6.841, 9.806], [9.162, 8.438, 5.781], [3.307, 0.58, 7.909], [8.02, 6.824, 8.988], [1.913, 3.478, 12.328], [9.74, 3.874, 11.747], [0.934, 4.253, 6.003], [3.465, 0.098, 17.879], [4.21, 3.451, 8.795], [7.235, 1.065, 9.734], [6.655, 0.396, 13.026], [1.046, 9.22, 9.128], [5.545, 10.408, 11.909], [0.987, 2.714, 5.381], [4.373, 3.375, 10.396], [1.383, 4.032, 7.532], [1.86, 5.415, 5.37], [4.829, 0.07, 7.657], [0.991, 2.816, 10.034], [8.19, 10.344, 10.226], [2.594, 0.757, 6.454], [7.766, 3.491, 6.449], [7.76, 2.798, 13.056], [0.278, 0.039, 5.574], [2.464, 6.873, 5.84], [5.642, 8.854, 11.442], [0.528, 1.597, 7.763], [0.32, 6.737, 10.642], [1.073, 1.298, 6.233], [1.448, 5.098, 16.567], [9.898, 6.736, 15.264], [8.969, 5.222, 19.625], [2.465, 8.658, 23.336], [0.995, 8.661, 21.942], [6.308, 6.572, 17.607], [8.966, 8.669, 21.735], [2.467, 1.656, 23.335], [9.552, 8.55, 19.43], [5.058, 10.349, 20.122], [9.208, 8.108, 17.408], [1.32, 10.409, 23.757], [7.845, 4.499, 16.033], [2.466, 5.154, 23.333], [10.383, 3.407, 22.22], [2.051, 1.928, 19.202], [7.72, 5.16, 23.32], [3.764, 6.907, 23.706], [5.129, 6.909, 22.23], [3.979, 1.6, 19.633], [3.763, 10.407, 23.711], [7.902, 7.161, 19.72], [7.29, 1.712, 15.42], [4.073, 0.243, 12.577], [8.966, 1.659, 21.738], [7.907, 9.733, 19.177], [0.998, 5.157, 21.937], [5.127, 10.408, 22.233], [3.378, 4.495, 16.403], [5.22, 3.949, 17.231], [8.902, 2.272, 17.79], [3.558, 5.716, 18.139], [3.712, 8.662, 21.75], [1.094, 8.42, 18.359], [10.431, 6.786, 20.127], [5.72, 9.182, 17.629], [2.008, 0.046, 14.997], [6.241, 8.66, 21.937], [5.13, 3.408, 22.23], [0.543, 6.87, 16.873], [10.155, 3.53, 20.023], [6.244, 1.657, 21.943], [1.898, 8.112, 15.95], [10.385, 6.909, 22.219], [1.775, 9.882, 16.992], [9.016, 6.912, 23.688], [6.573, 10.406, 23.755], [7.718, 8.66, 23.322], [8.969, 5.16, 21.735], [5.36, 5.236, 18.895], [1.319, 3.409, 23.757], [9.015, 10.411, 23.698], [3.716, 1.655, 21.749], [10.364, 10.416, 20.072], [3.611, 1.147, 14.556], [0.251, 0.542, 17.354], [7.721, 1.657, 23.326], [10.381, 10.411, 22.223], [3.764, 3.404, 23.706], [6.352, 8.579, 19.517], [0.047, 1.682, 19.149], [6.244, 5.16, 21.936], [6.574, 3.412, 23.751], [1.322, 6.906, 23.751], [5.096, 6.964, 20.09], [9.014, 3.41, 23.691], [8.009, 6.518, 16.493], [3.715, 5.154, 21.75], [7.084, 3.073, 17.204], [0.997, 1.66, 21.941], [6.575, 6.91, 23.75], [7.29, 4.307, 18.915], [4.816, 0.023, 15.656], [4.877, 7.591, 15.766], [2.864, 1.559, 10.944], [9.666, 1.294, 11.898], [7.166, 7.511, 15.048], [8.094, 7.165, 12.86], [8.284, 10.377, 16.857], [4.22, 4.485, 12.716], [4.824, 3.368, 19.997], [2.94, 2.697, 15.525], [3.944, 5.558, 14.946], [9.626, 5.538, 17.768], [10.16, 3.677, 15.981], [0.79, 8.452, 13.788], [5.212, 2.432, 13.862], [2.518, 7.037, 19.963]]}, "structure_after_r2SCAN": {"cell_angstrom": [10.5, 10.5, 29.0], "elements": "O O Si O Si O Si O O O O Si O Si O O Si O O O O O O Si O O O O Si O O O Si Si Si O O Si O O Si O Si O O Si Si O O Si O Si Si O Si Si O O O O O O O O O O O Si O O Si Si O O Hf Hf O O O Hf Hf O O O O Hf Hf O Hf O Hf Hf O O O O O O O Hf Hf O O O O O O O O O Hf Hf O O O Hf Hf O O Hf O Hf O O O O Hf O Hf Hf O Hf Hf O O O O O Hf O Hf O O O O Sr Sr O O Sr Sr Sr O O O O Sr Sr O Sr", "tags": "0000110011101101010100000011000010000101101100111010111101000110010010101112212211121221222121112122111121111221121212222122211122211222121212211111111111111111", "positions_angstrom": [[2.664, 7.051, 7.46], [5.564, 3.476, 7.931], [6.219, 0.589, 6.961], [2.446, 10.055, 8.871], [5.049, -0.235, 16.998], [5.772, 0.738, 10.365], [6.163, 3.412, 6.431], [1.375, 8.033, 5.427], [9.439, 9.139, 12.342], [6.877, 6.756, 10.111], [0.209, 6.686, 12.068], [8.824, 4.387, 7.249], [5.416, 6.439, 12.213], [6.71, 1.706, 13.736], [7.292, 1.156, 8.073], [0.99, 5.212, 10.184], [5.41, 6.345, 5.937], [4.211, 7.08, 9.819], [6.736, 7.254, 5.628], [0.286, 10.13, 10.21], [0.376, 8.959, 7.679], [8.032, 5.595, 7.929], [9.531, 3.603, 8.489], [0.558, 3.048, 8.511], [3.46, 4.846, 8.51], [6.916, 9.828, 6.227], [5.692, 1.109, 17.602], [7.857, 2.404, 10.357], [0.179, 8.973, 6.08], [4.008, 6.889, 5.243], [3.392, 2.081, 8.532], [5.607, 4.732, 5.614], [0.809, 3.951, 11.209], [7.649, 8.38, 6.419], [3.836, 6.4, 8.387], [9.908, 4.815, 6.108], [5.872, 1.86, 5.964], [9.478, 10.248, 11.226], [5.21, 6.528, 7.536], [1.351, 7.813, 9.866], [8.734, 2.569, 11.715], [7.77, 8.082, 8.029], [5.489, 7.247, 10.863], [9.426, 6.887, 9.747], [9.162, 8.438, 5.781], [3.307, 0.58, 7.909], [8.014, 6.817, 8.979], [1.926, 3.549, 12.25], [9.737, 3.852, 11.704], [0.934, 4.253, 6.003], [3.513, -0.289, 17.561], [4.21, 3.451, 8.795], [7.258, 1.038, 9.71], [6.693, 0.304, 12.823], [1.057, 9.216, 9.121], [5.55, 10.34, 11.748], [0.987, 2.714, 5.381], [4.399, 3.361, 10.378], [1.383, 4.032, 7.532], [1.86, 5.415, 5.37], [4.829, 0.07, 7.657], [0.966, 2.76, 10.026], [8.204, 10.314, 10.204], [2.594, 0.757, 6.454], [7.766, 3.491, 6.449], [7.73, 2.758, 12.962], [0.278, 0.039, 5.574], [2.464, 6.873, 5.84], [5.691, 8.82, 11.248], [0.528, 1.597, 7.763], [0.356, 6.677, 10.505], [1.073, 1.298, 6.233], [1.43, 4.817, 16.191], [9.888, 6.465, 14.879], [9.044, 4.881, 19.289], [2.506, 8.302, 22.981], [1.036, 8.305, 21.587], [6.206, 6.26, 17.297], [9.006, 8.313, 21.38], [2.508, 1.3, 22.98], [9.596, 8.22, 19.1], [5.094, 9.992, 19.763], [9.252, 7.794, 17.073], [1.36, 10.053, 23.401], [7.814, 4.221, 15.77], [2.507, 4.798, 22.978], [10.424, 3.051, 21.865], [2.067, 1.547, 18.812], [7.761, 4.803, 22.965], [3.805, 6.55, 23.35], [5.17, 6.552, 21.875], [4.002, 1.25, 19.296], [3.804, 10.051, 23.356], [7.953, 6.813, 19.301], [7.301, 1.47, 15.209], [4.068, 0.106, 12.388], [9.007, 1.302, 21.383], [7.956, 9.402, 18.853], [1.039, 4.8, 21.582], [5.168, 10.052, 21.877], [3.361, 4.228, 16.212], [5.227, 3.648, 16.958], [8.924, 1.965, 17.498], [3.496, 5.308, 17.97], [3.753, 8.306, 21.394], [1.123, 8.095, 18.028], [10.47, 6.436, 19.775], [5.824, 8.892, 17.294], [2.057, -0.212, 14.721], [6.282, 8.303, 21.581], [5.171, 3.051, 21.874], [0.524, 6.578, 16.472], [10.204, 3.186, 19.67], [6.284, 1.3, 21.588], [1.934, 7.838, 15.628], [10.426, 6.552, 21.863], [1.779, 9.563, 16.734], [9.057, 6.555, 23.333], [6.614, 10.05, 23.399], [7.759, 8.303, 22.966], [9.01, 4.804, 21.38], [5.344, 4.883, 18.654], [1.36, 3.052, 23.401], [9.056, 10.055, 23.343], [3.756, 1.299, 21.394], [10.429, 10.058, 19.728], [3.643, 0.914, 14.398], [0.214, 0.175, 17.017], [7.762, 1.301, 22.97], [10.422, 10.055, 21.868], [3.804, 3.048, 23.35], [6.391, 8.254, 19.19], [0.05, 1.335, 18.822], [6.284, 4.803, 21.58], [6.615, 3.056, 23.396], [1.363, 6.549, 23.396], [5.132, 6.647, 19.754], [9.055, 3.054, 23.336], [7.95, 6.214, 16.333], [3.756, 4.798, 21.394], [7.091, 2.784, 16.97], [1.038, 1.303, 21.585], [6.616, 6.554, 23.394], [7.312, 4.027, 18.634], [4.902, -0.241, 15.369], [4.915, 7.38, 15.397], [2.866, 1.589, 10.945], [9.659, 1.243, 11.895], [7.22, 7.307, 14.889], [8.322, 6.912, 12.866], [8.288, 10.031, 16.517], [4.316, 4.395, 12.644], [4.862, 3.005, 19.669], [2.942, 2.404, 15.395], [3.958, 5.326, 14.789], [9.641, 5.228, 17.404], [10.128, 3.385, 15.659], [1.002, 8.346, 13.501], [5.195, 2.263, 13.682], [2.536, 6.76, 19.649]]}, "run_times": ["melt and quench of 2 cells with the learned potential PET-MAD, 64 runs (160 atoms): 2,060 to 5,392 s each on 4 vCPUs (AMD EPYC, Intel Xeon).", "r²SCAN relaxation, 127 runs (160 atoms): 83 to 706 s each on 16 vCPUs (AMD EPYC, Intel Xeon).", "HSE06 single point, 4 runs (160 atoms): 406 to 810 s each on 16 vCPUs (AMD EPYC, Intel Xeon)."]}